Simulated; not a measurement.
{"series": "A film of polar (Pca2₁) HfO₂ (001), 8 cation planes thick, at the polar bulk's lattice, between Ti-ended TiN(111) electrodes", "what_changes": "the foreign atoms at the top face", "about": "These values are gathered from the members' own records, and the series may have further members that aren't given here. A pair of members is compared in the methods that have both. The methods disagree on it if two put it in opposite orders, each by more than any stated margin, and it's otherwise too close to tell if one is within that margin. Signs are counted likewise. A percentage is null where the mean size is within the margin. Agreement between methods doesn't show that they're right.", "quantities": [{"quantity": "the electron barrier at the top electrode, with the polarisation pointing towards it, with HSE06's band edges, in eV", "methods_and_checks": ["Each is a shorted, periodic stack at 0 K, relaxed in r²SCAN+rVV10 in VASP from one domain, with interfaces that the learned potential PET-MAD proposed. The other methods are single points on that structure. The electrodes are strained onto the film, by amounts and in cells that can differ between members. An alloy is one ordered arrangement. A stack with an electrode of pure Fe, Co or Ni has collinear spin, and any other has no spin, even if it's magnetic. A barrier is the distance from the Fermi level to the film's band edge, extrapolated to its outermost cations along the straight line of the electrostatic potential at its middle's atoms, whose slope is the field. In a polar (001) fluorite that line is fitted with a tail from each face, which falls to 31% a plane, so its field is the one that the middle would have without the faces' distortions. The values with HSE06's edges are r²SCAN+rVV10's, moved by HSE06's shift of the edge in the film's bulk, so for one bulk their changes are r²SCAN+rVV10's own. These ideal interfaces miss our marks against measured ones, which are rough, oxidised and full of defects. Our 52 barriers with HSE06's edges are a mean of 0.6 eV (28%) off, counting three that we couldn't calculate as wholly wrong, and their changes between electrodes 0.47 eV (94%), with 71% of signs right. In GaN the Fermi level always came out too near the valence band, by up to 1.2 eV. In our own tests, HSE06 in the whole stack differed from its edges alone by a mean of 0.15 eV, and by up to 0.7 (25%). An electrode twice as thick moved two stacks' barriers by up to 0.07 eV (3%), and Quantum ESPRESSO matched VASP's PBEsol barriers to a mean of 0.01 eV (under 1%). Faces of nearly the same energy can have very different barriers, and the search can miss a lower one. Between HfO₂, Hf₀.₅Zr₀.₅O₂ and ZrO₂ on one electrode, beyond the usual shift between those films, 30% of the barriers differed by over 0.25 eV (14% of their mean), and the worst by 2.5 eV, which can reverse the change on switching. So such a difference may come from the face that was found, and not from the film or electrode."], "members": [{"member": "1/2 F added for each outermost cation", "HSE06's edges on r²SCAN+rVV10's line-up": 1.2}, {"member": "1/2 H added for each outermost cation", "note": "It has doubts on spin.", "HSE06's edges on r²SCAN+rVV10's line-up": 2.1}, {"member": "1/2 N added for each outermost cation", "note": "The film is reconstructed at the face that the polarisation points towards, which can move a barrier by several tenths of an eV. It has doubts on the k-mesh, spin and a barrier that electrons in the film probably pin.", "HSE06's edges on r²SCAN+rVV10's line-up": 0.98}, {"member": "1/2 O added and 1/2 H added for each outermost cation", "HSE06's edges on r²SCAN+rVV10's line-up": 1.55}, {"member": "1/2 O removed and 1/2 F added for each outermost cation", "HSE06's edges on r²SCAN+rVV10's line-up": 1.39}, {"member": "1/2 O removed and 1/2 N added for each outermost cation", "note": "The film is reconstructed at the face that the polarisation points towards, which can move a barrier by several tenths of an eV. It has doubts on spin, carriers that may spill into the film in r²SCAN+rVV10 and a barrier that electrons in the film probably pin.", "HSE06's edges on r²SCAN+rVV10's line-up": 0.68}, {"member": "no change", "HSE06's edges on r²SCAN+rVV10's line-up": 1.69}]}, {"quantity": "the electron barrier at the top electrode, with the polarisation pointing towards it, in eV", "methods_and_checks": ["Each is a shorted, periodic stack at 0 K, relaxed in r²SCAN+rVV10 in VASP from one domain, with interfaces that the learned potential PET-MAD proposed. The other methods are single points on that structure. The electrodes are strained onto the film, by amounts and in cells that can differ between members. An alloy is one ordered arrangement. A stack with an electrode of pure Fe, Co or Ni has collinear spin, and any other has no spin, even if it's magnetic. A barrier is the distance from the Fermi level to the film's band edge, extrapolated to its outermost cations along the straight line of the electrostatic potential at its middle's atoms, whose slope is the field. In a polar (001) fluorite that line is fitted with a tail from each face, which falls to 31% a plane, so its field is the one that the middle would have without the faces' distortions. These ideal interfaces miss our marks against measured ones, which are rough, oxidised and full of defects. Our 52 barriers with HSE06's edges are a mean of 0.6 eV (28%) off, counting three that we couldn't calculate as wholly wrong, and their changes between electrodes 0.47 eV (94%), with 71% of signs right. In GaN the Fermi level always came out too near the valence band, by up to 1.2 eV. In our own tests, HSE06 in the whole stack differed from its edges alone by a mean of 0.15 eV, and by up to 0.7 (25%). An electrode twice as thick moved two stacks' barriers by up to 0.07 eV (3%), and Quantum ESPRESSO matched VASP's PBEsol barriers to a mean of 0.01 eV (under 1%). Faces of nearly the same energy can have very different barriers, and the search can miss a lower one. Between HfO₂, Hf₀.₅Zr₀.₅O₂ and ZrO₂ on one electrode, beyond the usual shift between those films, 30% of the barriers differed by over 0.25 eV (14% of their mean), and the worst by 2.5 eV, which can reverse the change on switching. So such a difference may come from the face that was found, and not from the film or electrode."], "members": [{"member": "1/2 F added for each outermost cation", "r²SCAN+rVV10": 0.77, "PBEsol": 0.66, "LDA": 0.63, "RPBE": 0.74, "TASK": 1.08}, {"member": "1/2 H added for each outermost cation", "note": "It has doubts on spin.", "r²SCAN+rVV10": 1.68, "PBEsol": 1.48, "LDA": 1.42, "RPBE": 1.58, "TASK": 2.08}, {"member": "1/2 N added for each outermost cation", "note": "The film is reconstructed at the face that the polarisation points towards, which can move a barrier by several tenths of an eV. It has doubts on the k-mesh, spin and a barrier that electrons in the film probably pin.", "r²SCAN+rVV10": 0.56, "PBEsol": 0.51, "LDA": 0.48, "RPBE": 0.55, "TASK": 0.76}, {"member": "1/2 O added and 1/2 H added for each outermost cation", "r²SCAN+rVV10": 1.13, "PBEsol": 1.02, "LDA": 0.98, "RPBE": 1.09, "TASK": 1.46}, {"member": "1/2 O removed and 1/2 F added for each outermost cation", "r²SCAN+rVV10": 0.97, "PBEsol": 0.86, "LDA": 0.79, "RPBE": 0.92, "TASK": 1.28}, {"member": "1/2 O removed and 1/2 N added for each outermost cation", "note": "The film is reconstructed at the face that the polarisation points towards, which can move a barrier by several tenths of an eV. It has doubts on spin, carriers that may spill into the film in r²SCAN+rVV10 and a barrier that electrons in the film probably pin.", "r²SCAN+rVV10": 0.26, "PBEsol": 0.27, "LDA": 0.26, "RPBE": 0.26, "TASK": 0.26}, {"member": "no change", "r²SCAN+rVV10": 1.26, "PBEsol": 1.1, "LDA": 1.04, "RPBE": 1.19, "TASK": 1.64}], "agreement": {"margin": 0.05, "all methods": {"on_each_member's_sign": {"agree": 7, "disagree": 0}, "on_each_pair's_order": {"agree": 21, "disagree": 0}}, "PBEsol against r²SCAN+rVV10": {"on_each_member's_sign": {"agree": 7, "disagree": 0}, "on_each_pair's_order": {"agree": 21, "disagree": 0}, "mean_difference": -0.104, "mean_absolute_difference_as_percent_of_the_mean_size": 11.3, "mean_absolute_difference_in_changes_between_members_as_percent_of_their_mean_size": 14.1}, "LDA against r²SCAN+rVV10": {"on_each_member's_sign": {"agree": 7, "disagree": 0}, "on_each_pair's_order": {"agree": 21, "disagree": 0}, "mean_difference": -0.147, "mean_absolute_difference_as_percent_of_the_mean_size": 15.5, "mean_absolute_difference_in_changes_between_members_as_percent_of_their_mean_size": 18.3}, "RPBE against r²SCAN+rVV10": {"on_each_member's_sign": {"agree": 7, "disagree": 0}, "on_each_pair's_order": {"agree": 21, "disagree": 0}, "mean_difference": -0.0429, "mean_absolute_difference_as_percent_of_the_mean_size": 4.5, "mean_absolute_difference_in_changes_between_members_as_percent_of_their_mean_size": 7.3}, "TASK against r²SCAN+rVV10": {"on_each_member's_sign": {"agree": 7, "disagree": 0}, "on_each_pair's_order": {"agree": 21, "disagree": 0}, "mean_difference": 0.276, "mean_absolute_difference_as_percent_of_the_mean_size": 29.1, "mean_absolute_difference_in_changes_between_members_as_percent_of_their_mean_size": 26.2}}}, {"quantity": "the electron barrier at the top electrode, with the polarisation pointing away from it, with HSE06's band edges, in eV", "methods_and_checks": ["Each is a shorted, periodic stack at 0 K, relaxed in r²SCAN+rVV10 in VASP from one domain, with interfaces that the learned potential PET-MAD proposed. The other methods are single points on that structure. The electrodes are strained onto the film, by amounts and in cells that can differ between members. An alloy is one ordered arrangement. A stack with an electrode of pure Fe, Co or Ni has collinear spin, and any other has no spin, even if it's magnetic. A barrier is the distance from the Fermi level to the film's band edge, extrapolated to its outermost cations along the straight line of the electrostatic potential at its middle's atoms, whose slope is the field. In a polar (001) fluorite that line is fitted with a tail from each face, which falls to 31% a plane, so its field is the one that the middle would have without the faces' distortions. The values with HSE06's edges are r²SCAN+rVV10's, moved by HSE06's shift of the edge in the film's bulk, so for one bulk their changes are r²SCAN+rVV10's own. These ideal interfaces miss our marks against measured ones, which are rough, oxidised and full of defects. Our 52 barriers with HSE06's edges are a mean of 0.6 eV (28%) off, counting three that we couldn't calculate as wholly wrong, and their changes between electrodes 0.47 eV (94%), with 71% of signs right. In GaN the Fermi level always came out too near the valence band, by up to 1.2 eV. In our own tests, HSE06 in the whole stack differed from its edges alone by a mean of 0.15 eV, and by up to 0.7 (25%). An electrode twice as thick moved two stacks' barriers by up to 0.07 eV (3%), and Quantum ESPRESSO matched VASP's PBEsol barriers to a mean of 0.01 eV (under 1%). Faces of nearly the same energy can have very different barriers, and the search can miss a lower one. Between HfO₂, Hf₀.₅Zr₀.₅O₂ and ZrO₂ on one electrode, beyond the usual shift between those films, 30% of the barriers differed by over 0.25 eV (14% of their mean), and the worst by 2.5 eV, which can reverse the change on switching. So such a difference may come from the face that was found, and not from the film or electrode."], "members": [{"member": "1/2 F added for each outermost cation", "HSE06's edges on r²SCAN+rVV10's line-up": 1.74}, {"member": "1/2 H added for each outermost cation", "note": "It has doubts on spin.", "HSE06's edges on r²SCAN+rVV10's line-up": 1.61}, {"member": "1/2 N added for each outermost cation", "note": "The film is reconstructed at the face that the polarisation points towards, which can move a barrier by several tenths of an eV. It has doubts on the k-mesh, spin and a barrier that electrons in the film probably pin.", "HSE06's edges on r²SCAN+rVV10's line-up": 1.93}, {"member": "1/2 O added and 1/2 H added for each outermost cation", "HSE06's edges on r²SCAN+rVV10's line-up": 1.53}, {"member": "1/2 O removed and 1/2 F added for each outermost cation", "HSE06's edges on r²SCAN+rVV10's line-up": 1.76}, {"member": "1/2 O removed and 1/2 N added for each outermost cation", "note": "The film is reconstructed at the face that the polarisation points towards, which can move a barrier by several tenths of an eV. It has doubts on spin, carriers that may spill into the film in r²SCAN+rVV10 and a barrier that electrons in the film probably pin.", "HSE06's edges on r²SCAN+rVV10's line-up": 1.97}, {"member": "no change", "HSE06's edges on r²SCAN+rVV10's line-up": 1.57}]}, {"quantity": "the electron barrier at the top electrode, with the polarisation pointing away from it, in eV", "methods_and_checks": ["Each is a shorted, periodic stack at 0 K, relaxed in r²SCAN+rVV10 in VASP from one domain, with interfaces that the learned potential PET-MAD proposed. The other methods are single points on that structure. The electrodes are strained onto the film, by amounts and in cells that can differ between members. An alloy is one ordered arrangement. A stack with an electrode of pure Fe, Co or Ni has collinear spin, and any other has no spin, even if it's magnetic. A barrier is the distance from the Fermi level to the film's band edge, extrapolated to its outermost cations along the straight line of the electrostatic potential at its middle's atoms, whose slope is the field. In a polar (001) fluorite that line is fitted with a tail from each face, which falls to 31% a plane, so its field is the one that the middle would have without the faces' distortions. These ideal interfaces miss our marks against measured ones, which are rough, oxidised and full of defects. Our 52 barriers with HSE06's edges are a mean of 0.6 eV (28%) off, counting three that we couldn't calculate as wholly wrong, and their changes between electrodes 0.47 eV (94%), with 71% of signs right. In GaN the Fermi level always came out too near the valence band, by up to 1.2 eV. In our own tests, HSE06 in the whole stack differed from its edges alone by a mean of 0.15 eV, and by up to 0.7 (25%). An electrode twice as thick moved two stacks' barriers by up to 0.07 eV (3%), and Quantum ESPRESSO matched VASP's PBEsol barriers to a mean of 0.01 eV (under 1%). Faces of nearly the same energy can have very different barriers, and the search can miss a lower one. Between HfO₂, Hf₀.₅Zr₀.₅O₂ and ZrO₂ on one electrode, beyond the usual shift between those films, 30% of the barriers differed by over 0.25 eV (14% of their mean), and the worst by 2.5 eV, which can reverse the change on switching. So such a difference may come from the face that was found, and not from the film or electrode."], "members": [{"member": "1/2 F added for each outermost cation", "r²SCAN+rVV10": 1.31, "PBEsol": 1.12, "LDA": 1.08, "RPBE": 1.24, "TASK": 1.71}, {"member": "1/2 H added for each outermost cation", "note": "It has doubts on spin.", "r²SCAN+rVV10": 1.18, "PBEsol": 1.03, "LDA": 0.97, "RPBE": 1.11, "TASK": 1.53}, {"member": "1/2 N added for each outermost cation", "note": "The film is reconstructed at the face that the polarisation points towards, which can move a barrier by several tenths of an eV. It has doubts on the k-mesh, spin and a barrier that electrons in the film probably pin.", "r²SCAN+rVV10": 1.51, "PBEsol": 1.34, "LDA": 1.3, "RPBE": 1.44, "TASK": 1.91}, {"member": "1/2 O added and 1/2 H added for each outermost cation", "r²SCAN+rVV10": 1.1, "PBEsol": 0.94, "LDA": 0.89, "RPBE": 1.04, "TASK": 1.5}, {"member": "1/2 O removed and 1/2 F added for each outermost cation", "r²SCAN+rVV10": 1.34, "PBEsol": 1.14, "LDA": 1.07, "RPBE": 1.23, "TASK": 1.71}, {"member": "1/2 O removed and 1/2 N added for each outermost cation", "note": "The film is reconstructed at the face that the polarisation points towards, which can move a barrier by several tenths of an eV. It has doubts on spin, carriers that may spill into the film in r²SCAN+rVV10 and a barrier that electrons in the film probably pin.", "r²SCAN+rVV10": 1.54, "PBEsol": 1.35, "LDA": 1.3, "RPBE": 1.46, "TASK": 1.94}, {"member": "no change", "r²SCAN+rVV10": 1.14, "PBEsol": 0.97, "LDA": 0.9, "RPBE": 1.06, "TASK": 1.53}], "agreement": {"margin": 0.05, "all methods": {"on_each_member's_sign": {"agree": 7, "disagree": 0}, "on_each_pair's_order": {"agree": 16, "disagree": 0, "too_close_to_tell": 5}}, "PBEsol against r²SCAN+rVV10": {"on_each_member's_sign": {"agree": 7, "disagree": 0}, "on_each_pair's_order": {"agree": 17, "disagree": 0, "too_close_to_tell": 4}, "mean_difference": -0.176, "mean_absolute_difference_as_percent_of_the_mean_size": 13.5, "mean_absolute_difference_in_changes_between_members_as_percent_of_their_mean_size": 10.4}, "LDA against r²SCAN+rVV10": {"on_each_member's_sign": {"agree": 7, "disagree": 0}, "on_each_pair's_order": {"agree": 17, "disagree": 0, "too_close_to_tell": 4}, "mean_difference": -0.23, "mean_absolute_difference_as_percent_of_the_mean_size": 17.7, "mean_absolute_difference_in_changes_between_members_as_percent_of_their_mean_size": 12.2}, "RPBE against r²SCAN+rVV10": {"on_each_member's_sign": {"agree": 7, "disagree": 0}, "on_each_pair's_order": {"agree": 17, "disagree": 0, "too_close_to_tell": 4}, "mean_difference": -0.0771, "mean_absolute_difference_as_percent_of_the_mean_size": 5.9, "mean_absolute_difference_in_changes_between_members_as_percent_of_their_mean_size": 8.1}, "TASK against r²SCAN+rVV10": {"on_each_member's_sign": {"agree": 7, "disagree": 0}, "on_each_pair's_order": {"agree": 16, "disagree": 0, "too_close_to_tell": 5}, "mean_difference": 0.387, "mean_absolute_difference_as_percent_of_the_mean_size": 29.7, "mean_absolute_difference_in_changes_between_members_as_percent_of_their_mean_size": 9.9}}}, {"quantity": "the upward polarisation in the film's middle, as a share of the bulk's at the same strain, after relaxing from the upward state", "methods_and_checks": ["Each is a shorted, periodic stack at 0 K, relaxed in r²SCAN+rVV10 in VASP from one domain, with interfaces that the learned potential PET-MAD proposed. The other methods are single points on that structure. The electrodes are strained onto the film, by amounts and in cells that can differ between members. An alloy is one ordered arrangement. A stack with an electrode of pure Fe, Co or Ni has collinear spin, and any other has no spin, even if it's magnetic. The barriers' changes on switching also miss our mark. Eight are a mean of 0.7 eV (130%) from measured ones, which is worse than guessing no change. SrRuO₃'s screening length on BaTiO₃ is 2.1 and 3.4 times two measured ones. An electrode twice as thick moved two stacks' changes by 0.05 eV (14 and 10%). Faces of nearly the same energy can have very different barriers, and the search can miss a lower one. Between HfO₂, Hf₀.₅Zr₀.₅O₂ and ZrO₂ on one electrode, beyond the usual shift between those films, 30% of the barriers differed by over 0.25 eV (14% of their mean), and the worst by 2.5 eV, which can reverse the change on switching. So such a difference may come from the face that was found, and not from the film or electrode."], "members": [{"member": "1/2 F added for each outermost cation", "r²SCAN+rVV10": 0.94}, {"member": "1/2 H added for each outermost cation", "note": "It has doubts on spin.", "r²SCAN+rVV10": 1.06}, {"member": "1/2 N added for each outermost cation", "note": "The film is reconstructed at the face that the polarisation points towards, which can move a barrier by several tenths of an eV. It has doubts on the k-mesh, spin and a barrier that electrons in the film probably pin.", "r²SCAN+rVV10": 0.91}, {"member": "1/2 O added and 1/2 H added for each outermost cation", "r²SCAN+rVV10": 0.99}, {"member": "1/2 O removed and 1/2 F added for each outermost cation", "r²SCAN+rVV10": 0.97}, {"member": "1/2 O removed and 1/2 N added for each outermost cation", "note": "The film is reconstructed at the face that the polarisation points towards, which can move a barrier by several tenths of an eV. It has doubts on spin, carriers that may spill into the film in r²SCAN+rVV10 and a barrier that electrons in the film probably pin.", "r²SCAN+rVV10": 0.87}, {"member": "no change", "r²SCAN+rVV10": 1.01}]}, {"quantity": "the downward polarisation in the film's middle, as a share of the bulk's at the same strain, after relaxing from the downward state", "methods_and_checks": ["Each is a shorted, periodic stack at 0 K, relaxed in r²SCAN+rVV10 in VASP from one domain, with interfaces that the learned potential PET-MAD proposed. The other methods are single points on that structure. The electrodes are strained onto the film, by amounts and in cells that can differ between members. An alloy is one ordered arrangement. A stack with an electrode of pure Fe, Co or Ni has collinear spin, and any other has no spin, even if it's magnetic. The barriers' changes on switching also miss our mark. Eight are a mean of 0.7 eV (130%) from measured ones, which is worse than guessing no change. SrRuO₃'s screening length on BaTiO₃ is 2.1 and 3.4 times two measured ones. An electrode twice as thick moved two stacks' changes by 0.05 eV (14 and 10%). Faces of nearly the same energy can have very different barriers, and the search can miss a lower one. Between HfO₂, Hf₀.₅Zr₀.₅O₂ and ZrO₂ on one electrode, beyond the usual shift between those films, 30% of the barriers differed by over 0.25 eV (14% of their mean), and the worst by 2.5 eV, which can reverse the change on switching. So such a difference may come from the face that was found, and not from the film or electrode."], "members": [{"member": "1/2 F added for each outermost cation", "r²SCAN+rVV10": 0.99}, {"member": "1/2 H added for each outermost cation", "note": "It has doubts on spin.", "r²SCAN+rVV10": 1.01}, {"member": "1/2 N added for each outermost cation", "note": "The film is reconstructed at the face that the polarisation points towards, which can move a barrier by several tenths of an eV. It has doubts on the k-mesh, spin and a barrier that electrons in the film probably pin.", "r²SCAN+rVV10": 0.96}, {"member": "1/2 O added and 1/2 H added for each outermost cation", "r²SCAN+rVV10": 1.01}, {"member": "1/2 O removed and 1/2 F added for each outermost cation", "r²SCAN+rVV10": 0.98}, {"member": "1/2 O removed and 1/2 N added for each outermost cation", "note": "The film is reconstructed at the face that the polarisation points towards, which can move a barrier by several tenths of an eV. It has doubts on spin, carriers that may spill into the film in r²SCAN+rVV10 and a barrier that electrons in the film probably pin.", "r²SCAN+rVV10": 0.95}]}, {"quantity": "the top electrode's electron barrier with the polarisation pointing away from it, less that with it pointing towards it, in eV", "methods_and_checks": ["Each is a shorted, periodic stack at 0 K, relaxed in r²SCAN+rVV10 in VASP from one domain, with interfaces that the learned potential PET-MAD proposed. The other methods are single points on that structure. The electrodes are strained onto the film, by amounts and in cells that can differ between members. An alloy is one ordered arrangement. A stack with an electrode of pure Fe, Co or Ni has collinear spin, and any other has no spin, even if it's magnetic. A barrier is the distance from the Fermi level to the film's band edge, extrapolated to its outermost cations along the straight line of the electrostatic potential at its middle's atoms, whose slope is the field. In a polar (001) fluorite that line is fitted with a tail from each face, which falls to 31% a plane, so its field is the one that the middle would have without the faces' distortions. A cubic electrode on a perovskite starts from one registry in both polarities, and otherwise each polarity has its own lowest interfaces. A change in their bonding can outweigh the imperfect screening, and reverse the sign. The barriers' changes on switching also miss our mark. Eight are a mean of 0.7 eV (130%) from measured ones, which is worse than guessing no change. SrRuO₃'s screening length on BaTiO₃ is 2.1 and 3.4 times two measured ones. An electrode twice as thick moved two stacks' changes by 0.05 eV (14 and 10%). Faces of nearly the same energy can have very different barriers, and the search can miss a lower one. Between HfO₂, Hf₀.₅Zr₀.₅O₂ and ZrO₂ on one electrode, beyond the usual shift between those films, 30% of the barriers differed by over 0.25 eV (14% of their mean), and the worst by 2.5 eV, which can reverse the change on switching. So such a difference may come from the face that was found, and not from the film or electrode."], "members": [{"member": "1/2 F added for each outermost cation", "r²SCAN+rVV10": 0.54, "PBEsol": 0.46, "LDA": 0.45, "RPBE": 0.5, "TASK": 0.62}, {"member": "1/2 H added for each outermost cation", "note": "It has doubts on spin.", "r²SCAN+rVV10": -0.49, "PBEsol": -0.46, "LDA": -0.45, "RPBE": -0.47, "TASK": -0.55}, {"member": "1/2 N added for each outermost cation", "note": "The film is reconstructed at the face that the polarisation points towards, which can move a barrier by several tenths of an eV. It has doubts on the k-mesh, spin and a barrier that electrons in the film probably pin.", "r²SCAN+rVV10": 0.95, "PBEsol": 0.83, "LDA": 0.82, "RPBE": 0.89, "TASK": 1.15}, {"member": "1/2 O added and 1/2 H added for each outermost cation", "r²SCAN+rVV10": -0.03, "PBEsol": -0.07, "LDA": -0.09, "RPBE": -0.05, "TASK": 0.04}, {"member": "1/2 O removed and 1/2 F added for each outermost cation", "r²SCAN+rVV10": 0.37, "PBEsol": 0.28, "LDA": 0.28, "RPBE": 0.31, "TASK": 0.44}, {"member": "1/2 O removed and 1/2 N added for each outermost cation", "note": "The film is reconstructed at the face that the polarisation points towards, which can move a barrier by several tenths of an eV. It has doubts on spin, carriers that may spill into the film in r²SCAN+rVV10 and a barrier that electrons in the film probably pin.", "r²SCAN+rVV10": 1.28, "PBEsol": 1.08, "LDA": 1.03, "RPBE": 1.19, "TASK": 1.68}, {"member": "no change", "r²SCAN+rVV10": -0.12, "PBEsol": -0.14, "LDA": -0.14, "RPBE": -0.13, "TASK": -0.11}], "agreement": {"margin": 0.05, "all methods": {"on_each_member's_sign": {"agree": 6, "disagree": 0, "too_close_to_tell": 1}, "on_each_pair's_order": {"agree": 20, "disagree": 0, "too_close_to_tell": 1}}, "PBEsol against r²SCAN+rVV10": {"on_each_member's_sign": {"agree": 6, "disagree": 0, "too_close_to_tell": 1}, "on_each_pair's_order": {"agree": 21, "disagree": 0}, "mean_difference": -0.0743, "mean_absolute_difference_as_percent_of_the_mean_size": 15.3, "mean_absolute_difference_in_changes_between_members_as_percent_of_their_mean_size": 11.7}, "LDA against r²SCAN+rVV10": {"on_each_member's_sign": {"agree": 6, "disagree": 0, "too_close_to_tell": 1}, "on_each_pair's_order": {"agree": 20, "disagree": 0, "too_close_to_tell": 1}, "mean_difference": -0.0857, "mean_absolute_difference_as_percent_of_the_mean_size": 18.0, "mean_absolute_difference_in_changes_between_members_as_percent_of_their_mean_size": 14.0}, "RPBE against r²SCAN+rVV10": {"on_each_member's_sign": {"agree": 6, "disagree": 0, "too_close_to_tell": 1}, "on_each_pair's_order": {"agree": 21, "disagree": 0}, "mean_difference": -0.0371, "mean_absolute_difference_as_percent_of_the_mean_size": 7.9, "mean_absolute_difference_in_changes_between_members_as_percent_of_their_mean_size": 5.9}, "TASK against r²SCAN+rVV10": {"on_each_member's_sign": {"agree": 6, "disagree": 0, "too_close_to_tell": 1}, "on_each_pair's_order": {"agree": 21, "disagree": 0}, "mean_difference": 0.11, "mean_absolute_difference_as_percent_of_the_mean_size": 23.5, "mean_absolute_difference_in_changes_between_members_as_percent_of_their_mean_size": 22.1}}}, {"quantity": "the top electrode's effective screening length, in Å", "methods_and_checks": ["Each is a shorted, periodic stack at 0 K, relaxed in r²SCAN+rVV10 in VASP from one domain, with interfaces that the learned potential PET-MAD proposed. The other methods are single points on that structure. The electrodes are strained onto the film, by amounts and in cells that can differ between members. An alloy is one ordered arrangement. A stack with an electrode of pure Fe, Co or Ni has collinear spin, and any other has no spin, even if it's magnetic. A barrier is the distance from the Fermi level to the film's band edge, extrapolated to its outermost cations along the straight line of the electrostatic potential at its middle's atoms, whose slope is the field. In a polar (001) fluorite that line is fitted with a tail from each face, which falls to 31% a plane, so its field is the one that the middle would have without the faces' distortions. The effective screening length is ε₀ times the barrier's change on switching, over the displacement field's. A cubic electrode on a perovskite starts from one registry in both polarities, and otherwise each polarity has its own lowest interfaces. A change in their bonding can outweigh the imperfect screening, and reverse the sign. The barriers' changes on switching also miss our mark. Eight are a mean of 0.7 eV (130%) from measured ones, which is worse than guessing no change. SrRuO₃'s screening length on BaTiO₃ is 2.1 and 3.4 times two measured ones. An electrode twice as thick moved two stacks' changes by 0.05 eV (14 and 10%). Faces of nearly the same energy can have very different barriers, and the search can miss a lower one. Between HfO₂, Hf₀.₅Zr₀.₅O₂ and ZrO₂ on one electrode, beyond the usual shift between those films, 30% of the barriers differed by over 0.25 eV (14% of their mean), and the worst by 2.5 eV, which can reverse the change on switching. So such a difference may come from the face that was found, and not from the film or electrode."], "members": [{"member": "1/2 F added for each outermost cation", "r²SCAN+rVV10": 0.045}, {"member": "1/2 H added for each outermost cation", "note": "It has doubts on spin.", "r²SCAN+rVV10": -0.038}, {"member": "1/2 N added for each outermost cation", "note": "The film is reconstructed at the face that the polarisation points towards, which can move a barrier by several tenths of an eV. It has doubts on the k-mesh, spin and a barrier that electrons in the film probably pin.", "r²SCAN+rVV10": 0.084}, {"member": "1/2 O added and 1/2 H added for each outermost cation", "r²SCAN+rVV10": -0.002}, {"member": "1/2 O removed and 1/2 F added for each outermost cation", "r²SCAN+rVV10": 0.03}, {"member": "1/2 O removed and 1/2 N added for each outermost cation", "note": "The film is reconstructed at the face that the polarisation points towards, which can move a barrier by several tenths of an eV. It has doubts on spin, carriers that may spill into the film in r²SCAN+rVV10 and a barrier that electrons in the film probably pin.", "r²SCAN+rVV10": 0.117}, {"member": "no change", "r²SCAN+rVV10": -0.01}]}, {"quantity": "the built-in voltage, as the top's electron barrier less the bottom's at no displacement field, in V", "methods_and_checks": ["Each is a shorted, periodic stack at 0 K, relaxed in r²SCAN+rVV10 in VASP from one domain, with interfaces that the learned potential PET-MAD proposed. The other methods are single points on that structure. The electrodes are strained onto the film, by amounts and in cells that can differ between members. An alloy is one ordered arrangement. A stack with an electrode of pure Fe, Co or Ni has collinear spin, and any other has no spin, even if it's magnetic. A barrier is the distance from the Fermi level to the film's band edge, extrapolated to its outermost cations along the straight line of the electrostatic potential at its middle's atoms, whose slope is the field. In a polar (001) fluorite that line is fitted with a tail from each face, which falls to 31% a plane, so its field is the one that the middle would have without the faces' distortions. The four built-in voltages that we checked against measurements were a mean of 1.3 V (about 190%) off, and two had the wrong sign. Faces of nearly the same energy can have very different barriers, and the search can miss a lower one. Between HfO₂, Hf₀.₅Zr₀.₅O₂ and ZrO₂ on one electrode, beyond the usual shift between those films, 30% of the barriers differed by over 0.25 eV (14% of their mean), and the worst by 2.5 eV, which can reverse the change on switching. So such a difference may come from the face that was found, and not from the film or electrode."], "members": [{"member": "1/2 F added for each outermost cation", "r²SCAN+rVV10": -0.13, "PBEsol": -0.1, "LDA": -0.09, "RPBE": -0.1, "TASK": -0.15}, {"member": "1/2 H added for each outermost cation", "note": "It has doubts on spin.", "r²SCAN+rVV10": 0.18, "PBEsol": 0.17, "LDA": 0.18, "RPBE": 0.17, "TASK": 0.17}, {"member": "1/2 N added for each outermost cation", "note": "The film is reconstructed at the face that the polarisation points towards, which can move a barrier by several tenths of an eV. It has doubts on the k-mesh, spin and a barrier that electrons in the film probably pin.", "r²SCAN+rVV10": -0.13, "PBEsol": -0.06, "LDA": -0.05, "RPBE": -0.09, "TASK": -0.2}, {"member": "1/2 O added and 1/2 H added for each outermost cation", "r²SCAN+rVV10": -0.06, "PBEsol": -0.02, "LDA": -0.02, "RPBE": -0.03, "TASK": -0.08}, {"member": "1/2 O removed and 1/2 F added for each outermost cation", "r²SCAN+rVV10": -0.04, "PBEsol": -0.01, "LDA": -0.03, "RPBE": -0.05, "TASK": -0.07}, {"member": "1/2 O removed and 1/2 N added for each outermost cation", "note": "The film is reconstructed at the face that the polarisation points towards, which can move a barrier by several tenths of an eV. It has doubts on spin, carriers that may spill into the film in r²SCAN+rVV10 and a barrier that electrons in the film probably pin.", "r²SCAN+rVV10": -0.29, "PBEsol": -0.19, "LDA": -0.18, "RPBE": -0.25, "TASK": -0.46}], "agreement": {"margin": 0.05, "all methods": {"on_each_member's_sign": {"agree": 3, "disagree": 0, "too_close_to_tell": 3}, "on_each_pair's_order": {"agree": 10, "disagree": 0, "too_close_to_tell": 5}}, "PBEsol against r²SCAN+rVV10": {"on_each_member's_sign": {"agree": 4, "disagree": 0, "too_close_to_tell": 2}, "on_each_pair's_order": {"agree": 11, "disagree": 0, "too_close_to_tell": 4}, "mean_difference": 0.0433, "mean_absolute_difference_as_percent_of_the_mean_size": 33.7, "mean_absolute_difference_in_changes_between_members_as_percent_of_their_mean_size": 25.3}, "LDA against r²SCAN+rVV10": {"on_each_member's_sign": {"agree": 3, "disagree": 0, "too_close_to_tell": 3}, "on_each_pair's_order": {"agree": 11, "disagree": 0, "too_close_to_tell": 4}, "mean_difference": 0.0467, "mean_absolute_difference_as_percent_of_the_mean_size": 33.7, "mean_absolute_difference_in_changes_between_members_as_percent_of_their_mean_size": 28.3}, "RPBE against r²SCAN+rVV10": {"on_each_member's_sign": {"agree": 4, "disagree": 0, "too_close_to_tell": 2}, "on_each_pair's_order": {"agree": 11, "disagree": 0, "too_close_to_tell": 4}, "mean_difference": 0.02, "mean_absolute_difference_as_percent_of_the_mean_size": 19.3, "mean_absolute_difference_in_changes_between_members_as_percent_of_their_mean_size": 14.9}, "TASK against r²SCAN+rVV10": {"on_each_member's_sign": {"agree": 5, "disagree": 0, "too_close_to_tell": 1}, "on_each_pair's_order": {"agree": 13, "disagree": 0, "too_close_to_tell": 2}, "mean_difference": -0.0533, "mean_absolute_difference_as_percent_of_the_mean_size": 38.6, "mean_absolute_difference_in_changes_between_members_as_percent_of_their_mean_size": 35.7}}}, {"quantity": "the energy polarised upwards less downwards, in J/m²", "methods_and_checks": ["Each is a shorted, periodic stack at 0 K, relaxed in r²SCAN+rVV10 in VASP from one domain, with interfaces that the learned potential PET-MAD proposed. The other methods are single points on that structure. The electrodes are strained onto the film, by amounts and in cells that can differ between members. An alloy is one ordered arrangement. A stack with an electrode of pure Fe, Co or Ni has collinear spin, and any other has no spin, even if it's magnetic. These energies have no measured values to be checked against. Faces of nearly the same energy can have very different barriers, and the search can miss a lower one. Between HfO₂, Hf₀.₅Zr₀.₅O₂ and ZrO₂ on one electrode, beyond the usual shift between those films, 30% of the barriers differed by over 0.25 eV (14% of their mean), and the worst by 2.5 eV, which can reverse the change on switching. So such a difference may come from the face that was found, and not from the film or electrode."], "members": [{"member": "1/2 F added for each outermost cation", "r²SCAN+rVV10": -0.19, "PBEsol": -0.2, "LDA": -0.23, "RPBE": -0.19}, {"member": "1/2 H added for each outermost cation", "note": "It has doubts on spin.", "r²SCAN+rVV10": -0.03, "PBEsol": -0.01, "LDA": 0.0, "RPBE": -0.02}, {"member": "1/2 N added for each outermost cation", "note": "The film is reconstructed at the face that the polarisation points towards, which can move a barrier by several tenths of an eV. It has doubts on the k-mesh, spin and a barrier that electrons in the film probably pin.", "r²SCAN+rVV10": -0.08, "PBEsol": -0.16, "LDA": -0.24, "RPBE": -0.04}, {"member": "1/2 O added and 1/2 H added for each outermost cation", "r²SCAN+rVV10": -0.31, "PBEsol": -0.34, "LDA": -0.37, "RPBE": -0.29}, {"member": "1/2 O removed and 1/2 F added for each outermost cation", "r²SCAN+rVV10": -0.2, "PBEsol": -0.2, "LDA": -0.23, "RPBE": -0.16}, {"member": "1/2 O removed and 1/2 N added for each outermost cation", "note": "The film is reconstructed at the face that the polarisation points towards, which can move a barrier by several tenths of an eV. It has doubts on spin, carriers that may spill into the film in r²SCAN+rVV10 and a barrier that electrons in the film probably pin.", "r²SCAN+rVV10": -0.08, "PBEsol": -0.11, "LDA": -0.19, "RPBE": 0.04}], "agreement": {"margin": 0.03, "all methods": {"on_each_member's_sign": {"agree": 4, "disagree": 1, "too_close_to_tell": 1}, "on_each_pair's_order": {"agree": 9, "disagree": 1, "too_close_to_tell": 5}}, "PBEsol against r²SCAN+rVV10": {"on_each_member's_sign": {"agree": 5, "disagree": 0, "too_close_to_tell": 1}, "on_each_pair's_order": {"agree": 13, "disagree": 0, "too_close_to_tell": 2}, "mean_difference": -0.0217, "mean_absolute_difference_as_percent_of_the_mean_size": 19.1, "mean_absolute_difference_in_changes_between_members_as_percent_of_their_mean_size": 32.6}, "LDA against r²SCAN+rVV10": {"on_each_member's_sign": {"agree": 5, "disagree": 0, "too_close_to_tell": 1}, "on_each_pair's_order": {"agree": 11, "disagree": 0, "too_close_to_tell": 4}, "mean_difference": -0.0617, "mean_absolute_difference_as_percent_of_the_mean_size": 48.3, "mean_absolute_difference_in_changes_between_members_as_percent_of_their_mean_size": 64.7}, "RPBE against r²SCAN+rVV10": {"on_each_member's_sign": {"agree": 4, "disagree": 1, "too_close_to_tell": 1}, "on_each_pair's_order": {"agree": 11, "disagree": 1, "too_close_to_tell": 3}, "mean_difference": 0.0383, "mean_absolute_difference_as_percent_of_the_mean_size": 25.8, "mean_absolute_difference_in_changes_between_members_as_percent_of_their_mean_size": 38.0}}}, {"quantity": "the energy of the change, with the film polarised upwards, in eV for each atom or OH added, removed or replaced, against the gases' molecules", "methods_and_checks": ["Each is a shorted, periodic stack at 0 K, relaxed in r²SCAN+rVV10 in VASP from one domain, with interfaces that the learned potential PET-MAD proposed. The other methods are single points on that structure. The electrodes are strained onto the film, by amounts and in cells that can differ between members. An alloy is one ordered arrangement. A stack with an electrode of pure Fe, Co or Ni has collinear spin, and any other has no spin, even if it's magnetic. These energies have no measured values to be checked against. Faces of nearly the same energy can have very different barriers, and the search can miss a lower one. Between HfO₂, Hf₀.₅Zr₀.₅O₂ and ZrO₂ on one electrode, beyond the usual shift between those films, 30% of the barriers differed by over 0.25 eV (14% of their mean), and the worst by 2.5 eV, which can reverse the change on switching. So such a difference may come from the face that was found, and not from the film or electrode."], "members": [{"member": "1/2 F added for each outermost cation", "r²SCAN+rVV10": -5.15, "PBEsol": -4.69, "LDA": -5.15, "RPBE": -4.23}, {"member": "1/2 H added for each outermost cation", "note": "It has doubts on spin.", "r²SCAN+rVV10": -0.89, "PBEsol": -0.89, "LDA": -1.06, "RPBE": -0.58}, {"member": "1/2 N added for each outermost cation", "note": "The film is reconstructed at the face that the polarisation points towards, which can move a barrier by several tenths of an eV. It has doubts on the k-mesh, spin and a barrier that electrons in the film probably pin.", "r²SCAN+rVV10": -4.04, "PBEsol": -3.82, "LDA": -4.33, "RPBE": -3.02}, {"member": "1/2 O added and 1/2 H added for each outermost cation", "r²SCAN+rVV10": -6.62, "PBEsol": -6.22, "LDA": -6.91, "RPBE": -5.32}, {"member": "1/2 O removed and 1/2 F added for each outermost cation", "r²SCAN+rVV10": 0.58, "PBEsol": 0.6, "LDA": 0.62, "RPBE": 0.55}, {"member": "1/2 O removed and 1/2 N added for each outermost cation", "note": "The film is reconstructed at the face that the polarisation points towards, which can move a barrier by several tenths of an eV. It has doubts on spin, carriers that may spill into the film in r²SCAN+rVV10 and a barrier that electrons in the film probably pin.", "r²SCAN+rVV10": 1.78, "PBEsol": 1.63, "LDA": 1.62, "RPBE": 1.91}], "agreement": {"margin": 0.05, "all methods": {"on_each_member's_sign": {"agree": 6, "disagree": 0}, "on_each_pair's_order": {"agree": 15, "disagree": 0}}, "PBEsol against r²SCAN+rVV10": {"on_each_member's_sign": {"agree": 6, "disagree": 0}, "on_each_pair's_order": {"agree": 15, "disagree": 0}, "mean_difference": 0.158, "mean_absolute_difference_as_percent_of_the_mean_size": 6.6, "mean_absolute_difference_in_changes_between_members_as_percent_of_their_mean_size": 7.1}, "LDA against r²SCAN+rVV10": {"on_each_member's_sign": {"agree": 6, "disagree": 0}, "on_each_pair's_order": {"agree": 15, "disagree": 0}, "mean_difference": -0.145, "mean_absolute_difference_as_percent_of_the_mean_size": 5.0, "mean_absolute_difference_in_changes_between_members_as_percent_of_their_mean_size": 4.1}, "RPBE against r²SCAN+rVV10": {"on_each_member's_sign": {"agree": 6, "disagree": 0}, "on_each_pair's_order": {"agree": 15, "disagree": 0}, "mean_difference": 0.608, "mean_absolute_difference_as_percent_of_the_mean_size": 19.5, "mean_absolute_difference_in_changes_between_members_as_percent_of_their_mean_size": 15.9}}}, {"quantity": "the energy of the change, with the film polarised downwards, in eV for each atom or OH added, removed or replaced, against the gases' molecules", "methods_and_checks": ["Each is a shorted, periodic stack at 0 K, relaxed in r²SCAN+rVV10 in VASP from one domain, with interfaces that the learned potential PET-MAD proposed. The other methods are single points on that structure. The electrodes are strained onto the film, by amounts and in cells that can differ between members. An alloy is one ordered arrangement. A stack with an electrode of pure Fe, Co or Ni has collinear spin, and any other has no spin, even if it's magnetic. These energies have no measured values to be checked against. Faces of nearly the same energy can have very different barriers, and the search can miss a lower one. Between HfO₂, Hf₀.₅Zr₀.₅O₂ and ZrO₂ on one electrode, beyond the usual shift between those films, 30% of the barriers differed by over 0.25 eV (14% of their mean), and the worst by 2.5 eV, which can reverse the change on switching. So such a difference may come from the face that was found, and not from the film or electrode."], "members": [{"member": "1/2 F added for each outermost cation", "r²SCAN+rVV10": -4.84, "PBEsol": -4.36, "LDA": -4.78, "RPBE": -3.92}, {"member": "1/2 H added for each outermost cation", "note": "It has doubts on spin.", "r²SCAN+rVV10": -0.84, "PBEsol": -0.87, "LDA": -1.05, "RPBE": -0.56}, {"member": "1/2 N added for each outermost cation", "note": "The film is reconstructed at the face that the polarisation points towards, which can move a barrier by several tenths of an eV. It has doubts on the k-mesh, spin and a barrier that electrons in the film probably pin.", "r²SCAN+rVV10": -3.91, "PBEsol": -3.55, "LDA": -3.93, "RPBE": -2.96}, {"member": "1/2 O added and 1/2 H added for each outermost cation", "r²SCAN+rVV10": -6.12, "PBEsol": -5.67, "LDA": -6.31, "RPBE": -4.85}, {"member": "1/2 O removed and 1/2 F added for each outermost cation", "r²SCAN+rVV10": 0.9, "PBEsol": 0.92, "LDA": 0.99, "RPBE": 0.81}, {"member": "1/2 O removed and 1/2 N added for each outermost cation", "note": "The film is reconstructed at the face that the polarisation points towards, which can move a barrier by several tenths of an eV. It has doubts on spin, carriers that may spill into the film in r²SCAN+rVV10 and a barrier that electrons in the film probably pin.", "r²SCAN+rVV10": 1.92, "PBEsol": 1.8, "LDA": 1.93, "RPBE": 1.84}], "agreement": {"margin": 0.05, "all methods": {"on_each_member's_sign": {"agree": 6, "disagree": 0}, "on_each_pair's_order": {"agree": 15, "disagree": 0}}, "PBEsol against r²SCAN+rVV10": {"on_each_member's_sign": {"agree": 6, "disagree": 0}, "on_each_pair's_order": {"agree": 15, "disagree": 0}, "mean_difference": 0.193, "mean_absolute_difference_as_percent_of_the_mean_size": 7.9, "mean_absolute_difference_in_changes_between_members_as_percent_of_their_mean_size": 7.9}, "LDA against r²SCAN+rVV10": {"on_each_member's_sign": {"agree": 6, "disagree": 0}, "on_each_pair's_order": {"agree": 15, "disagree": 0}, "mean_difference": -0.0433, "mean_absolute_difference_as_percent_of_the_mean_size": 3.1, "mean_absolute_difference_in_changes_between_members_as_percent_of_their_mean_size": 3.8}, "RPBE against r²SCAN+rVV10": {"on_each_member's_sign": {"agree": 6, "disagree": 0}, "on_each_pair's_order": {"agree": 15, "disagree": 0}, "mean_difference": 0.542, "mean_absolute_difference_as_percent_of_the_mean_size": 19.4, "mean_absolute_difference_in_changes_between_members_as_percent_of_their_mean_size": 17.4}}}]}